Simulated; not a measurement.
{"formula": "Zr2TeS3", "space_group": "C2/m", "property": "relaxed structure and formation energy", "method": {"name": "r²SCAN+rVV10", "program": "dft", "known_error": "On layered crystals in our tests, it missed measured formation enthalpies by 0.08 eV per atom and volumes by 1.9% on average. Its competing phases and elements may have used any of our builds. Put on one zero, their energies agreed within 0.13 meV per atom in nine of ten, but about one magnetic run in fifty ended in another state."}, "notes": ["The values with spin–orbit coupling rest on a further run, with no atom moved. All the others leave it out.", "The hull is built from a list of measured and predicted phases of these elements, in the same method. Most of those were relaxed by a learned potential and then loosely by DFT, which in a few left the potential's cell as it was.", "In our tests the cohesive energies of 22 transition metals missed by 0.4 eV per atom on average, and a compound carries its elements' errors in proportion.", "A label such as Zr1 counts that element's sites, in the structure's order.", "The formation energy is relative to ω-Zr (lower in r²SCAN+rVV10 than its usual form), trigonal Te and orthorhombic S₈.", "Our list of phases has no other structure of this formula, so none was compared."], "caution": "Some of these results are doubtful; see the notes after them.", "structure": {"cell": {"a": 14.169, "b": 3.753, "c": 12.967, "beta": 117.4}, "sites": [["Zr", "4i", 0.2526, 0, 0.1232], ["Zr", "4i", 0.2458, 0, 0.6203], ["Te", "4i", 0.1009, 0, 0.2159], ["S", "4i", 0.139, 0, 0.7347], ["S", "4i", 0.3622, 0, 0.5125], ["S", "4i", 0.3618, 0, 0.014]], "relaxed_in": "r²SCAN+rVV10", "before_relaxation": {"source": "a calculated one from the Alexandria database", "space_group": "C2/m", "cell": {"a": 16.287, "b": 3.752, "c": 12.992, "beta": 118.75}, "sites": [["Zr", "4i", 0.2497, 0, 0.1209], ["Zr", "4i", 0.2496, 0, 0.6226], ["Te", "4i", 0.1118, 0, 0.2074], ["S", "4i", 0.1546, 0, 0.7331], ["S", "4i", 0.348, 0, 0.5125], ["S", "4i", 0.3516, 0, 0.0214]]}}, "values": {"formation_energy_eV_per_atom": -1.599, "energy_above_hull_meV_per_atom": 12, "cohesive_energy_eV_per_atom": 5.55, "band_gap_eV": 0.14, "gap_is_direct": false, "least_direct_gap_eV": 0.27, "density_g_per_cm3": 4.41, "volume_Å3_per_atom": 25.5, "magnetic_order": "none", "formation_energy_with_spin_orbit_eV_per_atom": -1.598, "band_gap_with_spin_orbit_eV": 0.09, "least_direct_gap_with_spin_orbit_eV": 0.24, "dimensions_of_bonding": 2, "is_polar": false, "nearest_neighbours_Å": {"Zr–S": 2.53, "Zr–Te": 2.91}, "neighbours": {"Zr1": "5 S (1 at 2.53 and 4 at 2.58 Å) and 1 Te at 2.91 Å [ZrS₅Te octahedron, angles 86 to 95°]", "Zr2": "4 S (2 at 2.53, 1 at 2.56 and 1 at 2.61 Å) and 2 Te at 2.92 Å [ZrS₄Te₂ octahedron, angles 80 to 96°]", "Te": "3 Zr (1 at 2.91 and 2 at 2.92 Å)", "S1": "3 Zr (1 at 2.56 and 2 at 2.58 Å)", "S2": "3 Zr (2 at 2.53 and 1 at 2.61 Å)", "S3": "3 Zr (1 at 2.53 and 2 at 2.58 Å)"}, "shortest_distances_of_other_pairs_Å": {"Zr–Zr": 3.68}, "lowest_mixture_of_other_formulas": [{"formula": "ZrS2", "space_group": "P-3m1", "share_of_atoms": 0.75, "formation_energy_eV_per_atom": -1.796, "structure_is_from": "the Materials Project"}, {"formula": "ZrTe2", "space_group": "P-3m1", "share_of_atoms": 0.25, "formation_energy_eV_per_atom": -1.057, "structure_is_from": "the Materials Project"}], "energy_above_that_mixture_meV_per_atom": 12}, "notes_on_the_results": {"notes": ["DFT reaches this structure both by itself and after a learned potential has taken the relaxation's first steps. No distortion of lower symmetry was looked for, except any that an order of spins or orbitals brings, so the crystal may be unstable against one.", "With a gap as narrow as this crystal's, r²SCAN+rVV10 can put the wrong valley lowest, as it does in Ge.", "Through its 1 Te and 5 S, Zr1 shares edges with 6 Zr. Through its 2 Te and 4 S, Zr2 shares edges with 6 Zr.", "The strongest bonds, judged by their lengths, form layers, and the shortest contact between those is Te–S at 3.70 Å.", "No moments survive from a start with parallel spins.", "The band gap is indirect, from Γ to the zone-boundary point k = (0.5, 0.5, 0). The least direct gap lies at Γ. Here k is in the reciprocal axes of the conventional cell.", "Spin–orbit coupling changes the gap by at most a third, and on average narrows the direct gaps by under a third of the least one, so the bands are taken not to be inverted by it.", "In r²SCAN+rVV10, a gap as narrow as this crystal's is often half the real one, or less."]}, "run_times": {"relaxation_and_ground_state": ["The learned potential PET-MAD, first guess at the structure, which DFT may not use (12 atoms): 13 s on 4 vCPUs (Intel Xeon).", "r²SCAN+rVV10 single point, 5 runs (12 atoms): from 9 s (48 k-points, light settings) to 18 s (36 k-points, spin-polarised) on 4 vCPUs (AMD EPYC), summing to 69 s.", "r²SCAN+rVV10 single point, 2 runs (12 atoms, 160 k-points): 7 to 8 s each on 16 vCPUs (AMD EPYC).", "r²SCAN+rVV10 relaxation, 4 runs (12 atoms): from 8 s (36 k-points, 5 steps) to 26 s (80 k-points, 8 steps) on 16 vCPUs (AMD EPYC), summing to 55 s.", "r²SCAN+rVV10 single point with band energies, 2 runs (12 atoms, 108 k-points): 7 s (bands at 18 k-points) and 15 s (bands at 125 k-points) on 16 vCPUs (AMD EPYC).", "r²SCAN+rVV10+SOC single point with band energies, 2 runs (12 atoms, 48 k-points): 13 s (bands at 11 k-points) and 20 s (with a search for the band edges over many further k-points) on 16 vCPUs (AMD EPYC).", "Together these used 39 vCPU-minutes."]}}